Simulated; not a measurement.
{"material": "amorphous La₅₃Si₂₆Al₂₁ oxide", "nominal_atomic_percent": {"Al": 7.98, "La": 20.15, "O": 61.98, "Si": 9.89}, "how_its_cells_were_made": "The learned potential PET-MAD-S 1.6 cooled 6 melts of about 100 atoms (starting temperature 3800 to 4300 K) at 84 to 95 K/ps, with its pressure corrected to DFT's, to 45% of their starting temperature, and then to 300 K in a few ps. VASP, in r²SCAN+rVV10 without spin, then relaxed each glass's atoms and volume at 0 K. Springs kept the hot anions from pairing. So fast a quench leaves more disorder than a real glass has, and the composition may really crystallise or unmix.", "cell": "Number 1 of 6. One cell's values scatter about the glass's.", "atoms_in_the_cell": {"Al": 8, "La": 20, "O": 62, "Si": 10}, "structure": {"method": "A learned potential's quench, last relaxed in r²SCAN+rVV10 by our DFT code.", "cubic_cell_side_angstrom": 11.172, "positions_angstrom": {"Al": [[9.36, 6.76, 8.29], [5.88, 2.82, 7.4], [10.95, 2.52, 6.75], [11.14, 4.16, 0.81], [5.26, 10.13, 8.58], [5.56, 7.44, 0.61], [7.64, 9.86, 1.57], [0.93, 9.48, 2.78]], "La": [[10.63, 8.16, 0.14], [1.06, 5.08, 8.83], [10.15, 0.69, 0.66], [4.92, 9.2, 3.4], [2.5, 6.44, 1.56], [7.5, 1.47, 3.89], [3.11, 6.89, 5.4], [2.95, 10.73, 0.76], [10.85, 6.36, 3.93], [8.47, 4.77, 5.89], [8.4, 3.3, 9.32], [6.07, 1.27, 0.05], [1.11, 3.05, 3.71], [7.96, 8.98, 5.68], [8.29, 4.58, 1.62], [8.8, 11.08, 8.27], [4.97, 4.83, 9.9], [5.15, 4.74, 3.03], [2.29, 10.51, 5.67], [2.99, 1.59, 8.77]], "O": [[8.98, 0.02, 5.17], [9.21, 6.88, 2.11], [0.09, 10.18, 4.15], [9.64, 5.06, 8.32], [1.7, 5.58, 3.83], [6.49, 10.43, 7.2], [8.79, 7.42, 9.92], [11.07, 7.45, 8.38], [5.98, 2.33, 9.07], [4.6, 11.09, 9.93], [6.23, 6.98, 10.15], [1.07, 2.77, 0.87], [4.68, 5.85, 0.73], [10.62, 4.46, 2.47], [9.14, 9.67, 0.78], [8.43, 1.07, 10.19], [9.86, 6.96, 6.27], [4.14, 6.94, 3.25], [6.69, 3.73, 0.17], [4.25, 0.49, 4.78], [2.77, 3.87, 10.28], [1.08, 8.15, 5.94], [2.59, 1.34, 2.94], [6.92, 9.45, 9.4], [4.28, 0.09, 7.22], [2.63, 9.59, 3.08], [7.76, 8.94, 3.14], [7.88, 6.77, 4.43], [3.65, 1.88, 0.29], [2.55, 2.82, 5.52], [1.85, 9.05, 9.97], [1.48, 0.49, 10.26], [10.63, 10.18, 9.66], [6.21, 1.67, 6.12], [4.03, 8.95, 5.51], [0.62, 10.25, 1.26], [2.43, 5.17, 6.91], [4.22, 8.69, 8.63], [9.71, 3.44, 0.12], [10.19, 1.3, 3.2], [6.96, 4.18, 7.43], [6.39, 10.58, 4.8], [0.6, 7.81, 2.36], [3.85, 8.28, 0.18], [2.93, 6.57, 9.58], [7.68, 7.41, 7.79], [10.58, 3.83, 5.56], [4.41, 4.77, 5.27], [6.68, 6.64, 2.02], [5.22, 2.39, 3.18], [7.61, 3.87, 3.71], [7.63, 0.45, 1.79], [9.41, 2.05, 7.53], [4.79, 0.1, 2.19], [0.23, 1.18, 5.56], [1.53, 10.74, 7.88], [0.95, 2.85, 8.04], [3.03, 4.06, 1.85], [0.52, 5.65, 0.08], [10.0, 9.41, 6.93], [6.18, 9.05, 1.08], [4.21, 3.39, 7.52]], "Si": [[5.5, 0.15, 6.04], [7.31, 7.9, 9.35], [4.16, 1.18, 3.27], [7.87, 7.33, 2.9], [10.94, 8.1, 6.87], [3.35, 3.99, 6.24], [3.27, 8.12, 9.79], [2.66, 3.11, 0.58], [10.43, 0.36, 4.52], [1.02, 10.39, 9.35]]}}, "density": {"method": "The volume that VASP's r²SCAN+rVV10 gave after the learned potential's quench.", "known_error": "It was 4% from the measured density (root mean square) in 45 oxide glasses and dense films.", "g_per_cm3": 5.08}, "thermal_conductivity": {"method": "Calculated by the harmonic theory of Allen and Feldman, in r²SCAN+rVV10 without spin, by our plane-wave PAW DFT code. That relaxed the cell's atoms again at its volume, to 0.003 eV/Å, and found its force constants by perturbation theory, at 500 eV and Γ. They were interpolated to 4×4×4 wavevectors, with the long-ranged forces of the Born charges. A mode's diffusivity sums its couplings to the others by the heat flux, and we gave that sum's delta function a Gaussian's standard deviation of 1.1 meV, which is four spacings of the lower half of the modes. The modes have Bose–Einstein statistics, and the structure is frozen at every temperature. Anharmonicity, the long free paths of sound waves, any electrons' heat and a film's interfaces are left out.", "known_error": "It usually reads low, and it failed its check on films. For about 55 bulk oxide glasses at room temperature, it gave a median 0.8 of the measured value, and 0.65 to 1.1 for eight in ten. About a quarter of those were measured as diffusivities, which we multiplied by our own heat capacities. For 19 oxide and nitride films the median was 0.8 too, but that range was 0.5 to 1.6, and it predicted the changes between one laboratory's films no better than assuming none. In–Zn and In–Ga–Zn oxides read 0.45 to 0.75, and no oxide of Hf or Zr could be checked. Other temperatures are nearly unchecked, and the cold values can be much lower still, as Si₃N₄'s was at 100 K.", "at_300_k_w_per_m_k": 0.693, "along_x_y_and_z_at_300_k_w_per_m_k": [0.716, 0.695, 0.668], "by_temperature_w_per_m_k": {"100 K": 0.365, "150 K": 0.498, "200 K": 0.589, "250 K": 0.65, "300 K": 0.693, "400 K": 0.746, "500 K": 0.776, "600 K": 0.794}}, "dielectric_response": {"method": "Perturbation theory in r²SCAN+rVV10 by our DFT code, on a shifted 2×2×2 mesh, with the ions' part from the harmonic modes at Γ. One soft mode can dominate that part in a cell.", "known_error": "These weren't themselves checked against measurements. In 356 oxide cells both constants were a median 2% above those of a method in VASP, whose static constant erred by about 25% against measured oxides. That one was 1.6 to 1.8 times too high for five of nine films with much La or Zr, and only 0.4 to 0.6 of the four highest measured constants, those of Nb₂O₅, SrTa₂O₆, LaLuO₃ and a bismuth borate.", "electronic_dielectric_constant": 3.55, "static_dielectric_constant": 15.5, "mean_born_charges_e": {"Al": 2.75, "La": 4.02, "O": -2.17, "Si": 3.24}}, "run_times": ["r²SCAN+rVV10 relaxation, perturbation theory with a field and Allen–Feldman sums in our DFT code (100 atoms): 505 s on 16 vCPUs (AMD EPYC)."]}